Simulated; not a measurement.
{"formula": "C6H12N4O6", "space_group": "P2_1/c", "property": "orbital make-up of the electronic states", "method": {"name": "r²SCAN+rVV10, with Löwdin's projections of the states", "program": "our DFT code", "known_error": "In our tests on 61 crystals, our DFT code and VASP agreed within 0.05 eV on a centre and 1 point on a share nine times in ten, but another choice of orbitals often changes a share by 10 to 60% of itself, and typically moves a centre by 0.1 eV, or by 0.3 for an early metal's d and 0.7 for a metal's p."}, "notes": ["Our DFT code projects the states on free atoms' orbitals, made orthogonal by Löwdin's method, and our own script averages over energy, so counts and shares are approximate.", "A shell's centre is the mean energy of the middle 80% of its filled states, over all its element's atoms, and its marks are the means around their 10% and 90% points. Its count includes its share of the bonds, so a formally empty shell has one too.", "What a shell has below the lowest energy that is counted, as in the 2s bands of N, O and F, is left out, so its count can be short.", "Energies are from the valence-band top, and states are counted down to −12 eV. A shell may have gaps between its marks, so its centre is a mean and needn't be a level. Weight in a distant band can pull a mark far out, and the centre too.", "The shares of the highest filled and the lowest empty state are means over any states that are degenerate with them. Those within 0.3 eV can differ, since a flatter band nearby can outweigh that state.", "The rest of the states lies in shells that aren't named, such as most elements' outer s, or in no orbital, as between the atoms.", "The remaining notes are on the crystal's structure and ground state.", "In a crystal of molecules, the gap in r²SCAN+rVV10 was typically 35 to 45% narrower than by G₀W₀ in our tests."], "structure": {"cell": {"a": 5.857, "b": 7.202, "c": 12.239, "beta": 97.91}, "sites": [["C", "4e", 0.0998, 0.028, 0.0279], ["C", "4e", 0.2624, 0.5474, 0.1296], ["C", "4e", 0.2643, 0.1401, 0.9746], ["H", "4e", 0.0513, 0.5711, 0.9085], ["H", "4e", 0.0784, 0.0991, 0.7304], ["H", "4e", 0.1471, -0.0078, 0.1141], ["H", "4e", 0.416, 0.5639, 0.2906], ["H", "4e", 0.4469, 0.7194, -0.0026], ["H", "4e", 0.4379, 0.1706, 0.3077], ["O", "4e", 0.2328, 0.1773, 0.8755], ["O", "4e", 0.2713, 0.6012, 0.0318], ["O", "4e", 0.4451, 0.1935, 0.0421], ["N", "4e", 0.0829, 0.0528, 0.6528], ["N", "4e", 0.4335, 0.587, 0.211]], "relaxed_in": "r²SCAN+rVV10", "starting_structure": "a measured one from the Crystallography Open Database"}, "values": {"filled_shells": {"C 2p": {"electrons_per_atom": 2.1, "centre_eV": -5.29, "lower_mark_eV": -8.6, "upper_mark_eV": -1.6}, "H 1s": {"electrons_per_atom": 0.5, "centre_eV": -6.92, "lower_mark_eV": -9.6, "upper_mark_eV": -3.9}, "O 2p": {"electrons_per_atom": 4.7, "centre_eV": -3.23, "lower_mark_eV": -7.7, "upper_mark_eV": -0.7}, "N 2p": {"electrons_per_atom": 4.2, "centre_eV": -4.51, "lower_mark_eV": -8.8, "upper_mark_eV": -0.1}}, "shares_within_0.3_eV_of_the_valence_band_top_percent": {"N 2p": 91, "O 2p": 6, "C 2p": 2, "the rest": 1}, "shares_within_0.3_eV_of_the_conduction_band_bottom_percent": {"C 2p": 69, "O 2p": 27, "N 2p": 1, "the rest": 3}, "shares_of_the_highest_filled_state_percent": {"N 2p": 96, "O 2p": 2, "C 2p": 1, "the rest": 1}, "shares_of_the_lowest_empty_state_percent": {"C 2p": 69, "O 2p": 26, "N 2p": 1, "the rest": 4}}, "ground_state": {"method": "r²SCAN+rVV10", "program": "our DFT code", "energy_above_hull_meV_per_atom": 96, "magnetic_order": "none"}, "notes_on_the_results": {"notes": ["The remaining notes are on the crystal's structure and ground state.", "Its volume ends 7% smaller and its cell's b ends 9% shorter than in the measured structure from which it began. The calculation leaves out thermal and zero-point expansion."]}, "run_times": {"this_property": ["Our DFT code, r²SCAN+rVV10 single point with density of states (56 atoms, 60 k-points, 400-point k-mesh for the density of states): 1.7 min on 16 vCPUs (Intel Xeon)."]}}